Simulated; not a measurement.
{"formula": "VIBr3", "space_group": "Pmn2_1", "property": "magnetic ground state among collinear orders", "method": {"name": "r²SCAN+U+rVV10 (U = 1 eV on V)", "program": "dft", "known_error": "On oxides and halides with a U in our tests, it told rightly whether a magnet has a net moment or is an antiferromagnet in 158 of 184, missed measured ordered moments by 0.3 μB on average, and gave an order to 10 of 11 that really have none. Its competing phases and elements may have used any of our builds. Put on one zero, their energies agreed within 0.13 meV per atom in nine of ten, but about one magnetic run in fifty ended in another state."}, "notes": ["The moments are spins alone, and a site's is that within a sphere whose radius is about 0.4 of its atom's shortest bond.", "A label such as Br1 counts that element's sites, in the structure's order.", "The values with spin–orbit coupling rest on a further run, with no atom moved and the spins started along c. All the others leave it out.", "In our tests on five chlorides and bromides, the gap in r²SCAN with a U was up to 1.5 eV too narrow.", "A U can give moments to a compound with one d electron that really has none, as it does the metal SrVO₃, and VO₂, whose ions really pair."], "caution": "Some of these results are doubtful; see the notes after them.", "values": {"magnetic_order": "ferromagnetic", "kind_of_order_is_decided_in_this_method": true, "net_moment_μB_per_formula_unit": 1.0, "magnetisation_T": 0.066, "site_moments_μB": {"V": 1.07, "I": -0.05, "Br1": -0.03, "Br2": -0.04}, "with_spin_orbit": {"sizes_of_spin_moments_μB": {"V": 1.07}, "net_spin_moment_μB_per_formula_unit": 1.01}, "without_it_on_the_same_k_points": {"sizes_of_spin_moments_μB": {"V": 1.07}, "net_spin_moment_μB_per_formula_unit": 1.0}, "list_of_orders": [{"order": "parallel spins", "energy_meV_per_magnetic_atom": 0}, {"order": "spins opposed in half of the V–V pairs at 5.73 Å, all at 6.50 Å and half at 6.72 Å", "energy_meV_per_magnetic_atom": 2.1}, {"order": "spins opposed in half of the V–V pairs at 5.73 Å, none at 6.50 Å and half at 6.72 Å", "energy_meV_per_magnetic_atom": 2.3}, {"order": "spins opposed in all of the V–V pairs at 5.73 Å, none at 6.50 Å and none at 6.72 Å", "energy_meV_per_magnetic_atom": 2.6}]}, "structure": {"cell": {"a": 7.955, "b": 6.88, "c": 6.497}, "sites": [["V", "2a", 0, 0.1851, 0], ["I", "2a", 0, 0.8399, 0.1177], ["Br", "2a", 0, 0.2013, 0.6472], ["Br", "4b", 0.2409, 0.3287, 0.1198]], "relaxed_in": "r²SCAN+U+rVV10 (U = 1 eV on V)", "starting_structure": "a calculated one from the Alexandria database"}, "ground_state": {"method": "r²SCAN+U+rVV10", "program": "dft", "energy_above_hull_meV_per_atom": 183}, "notes_on_the_results": {"notes": ["By their coarse meshes of k-points, the list's energies can be several meV off.", "This is the lowest state found from 14 collinear starts. The list's distances and energies, per V, are from rougher runs with fewer k-points, on the structure relaxed from parallel spins. With the full k-points, and relaxed only where that promised a gain, the best other state lies 2.1 meV per V higher. The list leaves out further states, from +3.4 up.", "The electrons with a U may settle in several states, and this is the lowest that a search found in this cell."]}}